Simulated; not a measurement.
{"formula": "PbCuAsS3", "space_group": "Pmn2_1", "property": "relaxed structure and ground state", "method": {"name": "PBE+D3", "program": "dft", "in_general": "The crystal is relaxed with density functional theory in a plane-wave PAW code, using PBE+D3, with spin. That is PBE, a GGA functional, with the D3(BJ) correction for dispersion forces. DFT starts from a learned potential's guess (PET-MAD or PET-OMat) where that lies near the starting structure, and from the starting structure too where the guess goes far. A few collinear magnetic orders are tried wherever a moment survives, and the relaxation keeps the starting symmetry unless such an order lowers it. All this is at 0 K, for perfectly ordered crystals, without zero-point energy, spin–orbit coupling or a Hubbard U.", "caveats": ["Spin–orbit coupling, which is left out, may narrow or close this gap. In our tests on 186 insulators with lead, pooled over methods from PBE and r²SCAN to hybrids and G₀W₀, it took 0.3 eV off the gap in the median, and up to 1.4."]}, "values": {"volume_Å3_per_atom": 21.95, "density_g_per_cm3": 5.57, "formation_energy_eV_per_atom": -0.319, "band_gap_eV": 0.78, "least_direct_gap_eV": 0.78, "magnetic_order": "none"}, "structure": {"cell": {"a": 7.625, "b": 7.999, "c": 8.636}, "sites": [["Pb", "2a", 0, 0.0618, 0], ["Pb", "2a", 0, 0.4201, 0.3051], ["Cu", "4b", 0.242, 0.2216, 0.7408], ["As", "2a", 0, 0.0045, 0.4698], ["As", "2a", 0, 0.5636, 0.884], ["S", "2a", 0, 0.2548, 0.5952], ["S", "2a", 0, 0.723, 0.1072], ["S", "4b", 0.2256, 0.0629, 0.3014], ["S", "4b", 0.2304, 0.3935, 0.9561]], "relaxed_in": "PBE+D3", "starting_structure": "a measured one from the Crystallography Open Database", "before_relaxation": {"space_group": "Pmn2_1", "cell": {"a": 7.634, "b": 8.076, "c": 8.737}, "sites": [["Pb", "2a", 0, 0.0537, 0], ["Pb", "2a", 0, 0.421, 0.3134], ["Cu", "4b", 0.2411, 0.2257, 0.7348], ["As", "2a", 0, 0.0041, 0.4646], ["As", "2a", 0, 0.5632, 0.8809], ["S", "2a", 0, 0.2515, 0.5863], ["S", "2a", 0, 0.722, 0.0997], ["S", "4b", 0.2247, 0.0587, 0.3013], ["S", "4b", 0.2294, 0.3958, 0.9507]]}}, "measured": ["Measured at an unlisted temperature: a = 7.634 Å, b = 8.076 Å and c = 8.737 Å (Edenharter et al., Zeitschrift für Kristallographie 131, 397, 1970; COD 9008199). The relaxed volume is 2.2% smaller. In the measured cell, the relaxed fractional coordinates put every atom within 0.11 Å of its measured place."], "notes_on_the_results": {"notes": ["Relaxed PbCuAsS₃: space group Pmn2_1, 24 atoms in the primitive cell, 21.95 Å³ per atom, 5.57 g/cm³", "Neighbours: Pb1 has 7 S at 2.86 to 3.20 Å and 2 Cu at 3.17 Å [1 more S at 3.82 Å]. Pb2 has 6 S (4 at 2.83 to 2.97 and 2 at 3.33 Å) [2 more S at 3.50 Å]. Cu has 4 S at 2.25 to 2.35 Å and 1 Pb at 3.17 Å [CuS₄ tetrahedron, angles 102 to 114°]. As1 and As2 have 3 S at 2.28 to 2.31 Å [AsS₃ trigonal pyramid]. S1 has 2 Cu at 2.25 Å, 1 As at 2.28 Å and 1 Pb at 2.83 Å. S2 has 1 As at 2.31 Å, 2 Cu at 2.32 Å and 2 Pb at 2.86 and 2.97 Å. S3 has 1 As at 2.30 Å, 1 Cu at 2.35 Å (As–S–Cu 91°) and 3 Pb (1 at 2.88, 1 at 3.12 and 1 at 3.33 Å). S4 has 1 As at 2.31 Å, 1 Cu at 2.31 Å (As–S–Cu 99°) and 2 Pb at 2.86 and 3.20 Å. The shortest Pb–As distance is 3.61 Å, Cu–Cu 3.69 Å and Pb–Pb 3.89 Å.", "Formation energy: −0.319 eV per atom, from fcc Pb (space group Fm-3m), fcc Cu (space group Fm-3m), grey As (space group R-3m) and orthorhombic S₈ (space group Fddd).", "Magnetism: no moments survive from a start with parallel spins.", "Band gap (PBE+D3): 0.78 eV, direct, at Γ. Spin–orbit coupling, which is left out, may narrow or close this gap. In our tests on 186 insulators with lead, pooled over methods from PBE and r²SCAN to hybrids and G₀W₀, it took 0.3 eV off the gap in the median, and up to 1.4."]}, "run_times": {"this_calculation": ["The learned potential PET-MAD, first guess at the structure, which DFT may not use (24 atoms): 19 s on 4 vCPUs (AMD EPYC).", "PBE+D3 single point, 3 runs (24 atoms): from 51 s (128 k-points) to 70 s (96 k-points) on 4 vCPUs, summing to 3.0 min.", "PBE+D3 relaxation (24 atoms, 36 k-points, 9 steps): 52 s on 16 vCPUs (AMD EPYC).", "PBE+D3 single point with band energies (24 atoms, 54 k-points, bands at 84 k-points): 50 s on 16 vCPUs (AMD EPYC).", "PBE+D3 single point with band energies (24 atoms, 54 k-points, bands at 4 k-points): 73 s on 4 vCPUs (Intel Xeon).", "s-dftd3, D3 dispersion energies at several volumes (24 atoms): 1 s on 4 vCPUs (Intel Xeon).", "Together these used 45 vCPU-minutes."]}}